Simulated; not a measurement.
{"material": "amorphous SiO₂/largely crystalline HfO₂ with an oxide layer of 75% Ga and 25% W", "family": "dipole layers between amorphous silica and largely crystalline hafnia", "design": {"dopant": "W", "codopant": "Ga", "share": 75}, "added_cations_1e14_per_cm2": {"Ga": 5.44, "W": 1.81}, "method": "Learned potentials made this structure. NEP89 quenched the two films, and PET-MAD relaxed them, and then, with every mass set to 25 u, melted the middle of the stack at 5000 K, held it at 3200 K for 4.5 ps, cooled it to 1400 K in 9 ps and then to 100 K, and relaxed it. r²SCAN at 500 eV (PAW, Γ point, dipole correction) then relaxed it for up to 12 steps, towards 0.12 eV/Å. Atoms tagged 0 stayed where the potentials put them, and those tagged 2 moved as one body. The undoped stacks' and crystalline oxides' values were calculated beforehand in the DFT code, with the same PAW files. A threshold shift is the vacuum step of a blank, which is the same stack with a layer of HfO₂, less this stack's.", "check_against_measurements": "This method missed its check: for six elements, differences between mean shifts were 0.32 V off, where 0.25 was allowed and predicting no change gives 0.44. That supports a large change's direction, and not its size. The other quantities are unchecked. No measured shift was compared for Ga. No measured shift was compared for W.", "limits": "There is no silicon channel, gate metal or fixed charge, and the layer was put at the interface by hand. The potentials have no explicit long-range electrostatics. PET-MAD's energies favour large dipoles more than r²SCAN's do, so it probably exaggerates differences between layers. The slab's free faces can set its gap. The melt's height is fixed by an assumed volume for each oxide, which the added thickness mostly repeats.", "note": "This is one small glass. Its step scatters from glass to glass by 0.6 to 1.2 V, depending on the layer, so only the mean of many is a prediction. A state's shares are as the DFT code divides it among the atoms, and another division would give other shares.", "zero_of_the_shifts": "The blank only adds HfO₂ to HfO₂, which should shift nothing, yet its vacuum step lies 0.26 ± 0.05 V from that of the stack with no layer, for an unknown cause. So the zero of these shifts is unsure by about that much, and those from the blank were mostly more negative than the measured ones.", "threshold_shift_of_all_cells_V": {"mean": 0.185, "standard_error": 0.071, "cells": 127, "mean_from_the_stack_with_no_layer": 0.453}, "r2SCAN": {"vacuum_step_hafnia_less_silica_eV": -1.583, "slab_gap_eV": 3.355, "highest_filled_state_shares": {"O": 0.95, "Si": 0.0, "Hf": 0.05, "Ga": 0.0, "W": 0.0}, "lowest_empty_state_shares": {"O": 0.38, "Si": 0.02, "Hf": 0.05, "Ga": 0.0, "W": 0.55}, "threshold_shift_V": -0.193, "largest_force_left_eV_per_angstrom": 0.103, "dopants": {"Ga": {"effective_coordination_number": 4.62, "oxygen_bond_angstrom": 1.909, "share_of_its_oxygens_on_Si": 0.23, "share_of_its_oxygens_on_Hf": 0.81}, "W": {"effective_coordination_number": 4.36, "oxygen_bond_angstrom": 1.809, "share_of_its_oxygens_on_Si": 0.33, "share_of_its_oxygens_on_Hf": 0.44}}, "Si_O_Si_bridges": 43, "oxygens_on_one_Si": 10, "O_O_bonds": 0}, "structure_from_the_learned_potentials": {"cell_angstrom": [10.5, 10.5, 30.0], "elements": "O O Si O Si Si Si O O O O Si O O O O O O O Si O Si O Si O Si Si O O Si O Si O O O O O Si O O Si O Si Si O O Si O O O O Si Si O O O Si O Si O O O O O O O O Si O Si Si O O O O O Hf O O Hf Hf Hf O O Hf O O O O O Hf O O Hf Hf Hf Hf O O O O O Hf O Hf O O O Hf O O O O O O O Hf Hf Hf Hf Hf O Hf Hf O O O O O O Hf O O Hf O O O Hf O O Hf O O O O Ga Ga O Ga O O O Ga Ga W O W O O O O O Ga O O O O", "tags": "10101110010010010110101010010010010000111011101000000100111001110110001011212111111121122221121212111121122121122222111111212111111121111221111111111111111111111111111", "positions_angstrom": [[3.662, 1.251, 10.268], [4.858, 1.587, 7.884], [5.015, 6.922, 9.72], [4.294, 5.002, 6.962], [0.866, 3.567, 11.511], [3.124, 1.453, 11.805], [1.106, 7.332, 13.386], [9.667, 4.363, 6.367], [8.791, 8.791, 8.51], [1.723, 2.202, 11.586], [9.619, 6.216, 8.03], [8.195, 3.984, 6.988], [4.256, 6.096, 10.854], [8.882, 0.385, 5.416], [7.023, 5.058, 6.631], [10.373, 3.514, 10.221], [2.601, 3.229, 6.151], [6.076, 4.035, 14.653], [5.022, 9.596, 15.205], [2.325, 1.642, 6.252], [9.19, 5.151, 15.011], [7.65, 1.052, 6.261], [1.137, 8.911, 13.74], [9.894, 7.629, 8.766], [2.827, 0.176, 12.798], [5.708, 5.776, 7.219], [1.197, 8.036, 6.491], [10.213, 6.79, 12.742], [0.794, 8.129, 8.088], [0.125, 5.529, 6.936], [5.872, 8.169, 10.276], [8.999, 10.402, 8.516], [2.305, 1.253, 7.855], [1.223, 6.427, 14.766], [0.942, 1.291, 5.509], [7.701, 0.554, 7.813], [5.988, 5.991, 8.807], [3.509, 1.893, 8.762], [7.03, 10.316, 11.284], [7.99, 7.758, 11.784], [3.146, 5.658, 11.928], [0.524, 9.231, 5.638], [6.734, 8.736, 11.5], [1.737, 10.413, 14.018], [1.93, 4.78, 11.334], [8.339, 3.732, 8.584], [10.456, 5.824, 15.736], [3.242, 3.494, 8.771], [4.696, 9.592, 7.328], [5.389, 7.23, 6.558], [7.774, 2.646, 6.208], [4.857, 0.524, 6.626], [4.173, 8.086, 7.235], [8.591, 5.255, 10.964], [3.883, 7.493, 8.729], [3.593, 0.827, 5.643], [8.767, 3.794, 10.158], [8.892, 0.937, 12.653], [9.191, 6.704, 11.476], [1.544, 5.079, 7.596], [6.196, 0.616, 5.728], [10.473, 3.66, 12.841], [4.023, 4.846, 13.012], [10.104, 7.357, 10.319], [0.556, 6.672, 5.87], [9.196, 0.446, 10.013], [2.441, 6.997, 12.534], [10.387, 0.167, 5.996], [2.803, 8.039, 6.374], [2.924, 4.26, 7.366], [8.232, 0.975, 11.218], [10.269, 0.291, 7.606], [7.368, 2.9, 20.078], [8.487, 0.986, 21.713], [6.135, 4.477, 22.761], [3.154, 4.055, 15.214], [1.86, 6.224, 23.738], [5.107, 6.303, 21.235], [9.959, 9.768, 19.205], [1.644, 6.366, 19.796], [8.446, 0.962, 16.556], [3.637, 1.049, 16.933], [8.795, 2.414, 15.105], [8.573, 7.862, 21.777], [9.546, 0.975, 23.515], [9.988, 3.047, 19.583], [10.233, 1.405, 17.529], [6.134, 0.977, 22.768], [8.332, 2.725, 23.862], [3.19, 7.975, 23.699], [7.023, 6.229, 22.142], [7.076, 7.549, 15.273], [1.662, 4.373, 19.169], [1.861, 9.721, 23.741], [4.119, 8.021, 21.872], [7.024, 2.726, 22.143], [3.029, 2.84, 19.546], [8.33, 6.219, 23.858], [8.536, 4.494, 21.726], [4.472, 5.331, 17.307], [7.363, 6.18, 20.079], [0.613, 0.976, 20.71], [9.547, 4.475, 23.503], [2.037, 9.847, 18.11], [5.503, 5.785, 18.965], [3.186, 0.973, 23.689], [0.109, 2.717, 22.799], [4.432, 1.884, 15.288], [7.024, 9.727, 22.146], [6.889, 4.546, 18.089], [2.574, 6.119, 21.754], [8.329, 9.721, 23.868], [0.108, 6.222, 22.802], [0.108, 9.721, 22.811], [6.133, 7.977, 22.77], [0.821, 4.47, 24.575], [4.192, 4.488, 21.947], [4.12, 0.944, 21.886], [6.581, 9.424, 18.361], [8.632, 4.569, 19.468], [7.841, 4.025, 15.978], [10.046, 6.07, 19.461], [9.546, 7.975, 23.511], [9.144, 7.964, 19.808], [3.188, 4.477, 23.687], [0.641, 8.011, 20.471], [5.311, 7.721, 18.435], [2.62, 9.689, 21.931], [9.96, 7.123, 16.512], [4.633, 10.034, 17.831], [2.921, 5.786, 16.303], [5.081, 9.725, 21.32], [0.82, 0.975, 24.584], [9.36, 1.177, 19.838], [7.29, 9.826, 16.49], [5.747, 8.454, 12.811], [2.684, 2.907, 21.77], [1.859, 2.722, 23.736], [0.819, 7.969, 24.583], [3.127, 8.065, 20.04], [1.505, 9.875, 20.138], [3.177, 0.863, 20.078], [7.431, 9.349, 20.195], [5.066, 2.681, 21.336], [2.175, 2.248, 17.72], [3.551, 8.508, 18.284], [0.748, 10.383, 16.893], [9.203, 4.035, 17.482], [8.592, 8.313, 16.336], [4.117, 4.563, 19.847], [7.614, 0.853, 18.528], [6.918, 2.337, 16.671], [0.497, 3.374, 17.888], [9.853, 2.138, 13.601], [4.469, 3.388, 14.198], [9.74, 9.813, 16.029], [5.496, 8.085, 14.592], [2.383, 7.012, 17.878], [8.016, 7.979, 18.087], [4.121, 7.01, 15.076], [4.243, 2.314, 12.651], [0.716, 1.109, 14.158], [6.452, 2.541, 18.466], [2.28, 10.437, 15.623], [0.987, 4.846, 16.593], [7.911, 2.566, 10.857], [4.656, 2.283, 18.311]]}, "structure_after_r2SCAN": {"cell_angstrom": [10.5, 10.5, 30.0], "elements": "O O Si O Si Si Si O O O O Si O O O O O O O Si O Si O Si O Si Si O O Si O Si O O O O O Si O O Si O Si Si O O Si O O O O Si Si O O O Si O Si O O O O O O O O Si O Si Si O O O O O Hf O O Hf Hf Hf O O Hf O O O O O Hf O O Hf Hf Hf Hf O O O O O Hf O Hf O O O Hf O O O O O O O Hf Hf Hf Hf Hf O Hf Hf O O O O O O Hf O O Hf O O O Hf O O Hf O O O O Ga Ga O Ga O O O Ga Ga W O W O O O O O Ga O O O O", "tags": "10101110010010010110101010010010010000111011101000000100111001110110001011212111111121122221121212111121122121122222111111212111111121111221111111111111111111111111111", "positions_angstrom": [[3.656, 1.236, 10.257], [4.858, 1.587, 7.884], [5.013, 6.922, 9.718], [4.294, 5.002, 6.962], [0.862, 3.566, 11.48], [3.101, 1.44, 11.786], [1.071, 7.333, 13.357], [9.667, 4.363, 6.367], [8.791, 8.791, 8.51], [1.708, 2.195, 11.547], [9.619, 6.216, 8.03], [8.195, 3.984, 6.988], [4.254, 6.105, 10.855], [8.882, 0.385, 5.416], [7.023, 5.058, 6.631], [10.354, 3.505, 10.205], [2.601, 3.229, 6.151], [6.019, 4.035, 14.637], [4.957, 9.57, 15.193], [2.325, 1.642, 6.252], [9.153, 5.102, 14.935], [7.65, 1.052, 6.261], [1.1, 8.91, 13.706], [9.894, 7.629, 8.766], [2.792, 0.164, 12.771], [5.708, 5.776, 7.219], [1.197, 8.036, 6.491], [10.169, 6.795, 12.738], [0.794, 8.129, 8.088], [0.125, 5.529, 6.936], [5.868, 8.176, 10.249], [8.999, 10.402, 8.516], [2.305, 1.253, 7.855], [1.181, 6.42, 14.73], [0.942, 1.291, 5.509], [7.701, 0.554, 7.813], [5.988, 5.991, 8.807], [3.509, 1.893, 8.762], [7.018, 10.314, 11.281], [7.964, 7.756, 11.767], [3.115, 5.659, 11.899], [0.524, 9.231, 5.638], [6.711, 8.738, 11.486], [1.702, 10.408, 13.989], [1.916, 4.781, 11.272], [8.339, 3.732, 8.584], [10.4, 5.797, 15.667], [3.242, 3.494, 8.771], [4.696, 9.592, 7.328], [5.389, 7.23, 6.558], [7.774, 2.646, 6.208], [4.857, 0.524, 6.626], [4.173, 8.086, 7.235], [8.57, 5.252, 10.956], [3.883, 7.493, 8.729], [3.593, 0.827, 5.643], [8.752, 3.791, 10.156], [8.88, 0.944, 12.642], [9.164, 6.704, 11.465], [1.544, 5.079, 7.596], [6.196, 0.616, 5.728], [10.486, 3.667, 12.821], [3.963, 4.839, 12.995], [10.093, 7.353, 10.317], [0.556, 6.672, 5.87], [9.191, 0.445, 10.012], [2.395, 6.994, 12.493], [10.387, 0.167, 5.996], [2.803, 8.039, 6.374], [2.924, 4.26, 7.366], [8.218, 0.974, 11.21], [10.269, 0.291, 7.606], [7.319, 2.855, 20.035], [8.417, 0.97, 21.674], [6.065, 4.469, 22.718], [3.091, 4.044, 15.193], [1.79, 6.215, 23.694], [5.034, 6.294, 21.21], [9.905, 9.768, 19.172], [1.578, 6.362, 19.758], [8.401, 0.942, 16.501], [3.573, 1.039, 16.912], [8.744, 2.403, 15.062], [8.506, 7.858, 21.736], [9.475, 0.967, 23.472], [9.931, 3.046, 19.54], [10.172, 1.393, 17.481], [6.063, 0.968, 22.725], [8.261, 2.716, 23.819], [3.12, 7.967, 23.656], [6.953, 6.221, 22.099], [6.972, 7.511, 15.26], [1.604, 4.378, 19.116], [1.79, 9.712, 23.698], [4.055, 8.018, 21.835], [6.954, 2.718, 22.1], [2.969, 2.838, 19.504], [8.259, 6.211, 23.815], [8.47, 4.476, 21.682], [4.406, 5.333, 17.272], [7.292, 6.169, 20.049], [0.535, 0.971, 20.69], [9.477, 4.467, 23.459], [1.984, 9.845, 18.079], [5.431, 5.774, 18.922], [3.116, 0.965, 23.645], [0.039, 2.709, 22.756], [4.372, 1.877, 15.271], [6.954, 9.719, 22.103], [6.817, 4.528, 18.076], [2.498, 6.109, 21.715], [8.259, 9.713, 23.825], [0.038, 6.214, 22.759], [0.037, 9.713, 22.767], [6.063, 7.969, 22.726], [0.75, 4.462, 24.532], [4.122, 4.483, 21.91], [4.053, 0.938, 21.848], [6.53, 9.412, 18.305], [8.566, 4.563, 19.429], [7.792, 4.013, 15.926], [9.978, 6.062, 19.434], [9.475, 7.967, 23.468], [9.086, 7.96, 19.77], [3.118, 4.469, 23.644], [0.578, 8.002, 20.438], [5.249, 7.713, 18.388], [2.554, 9.686, 21.892], [9.876, 7.088, 16.437], [4.583, 10.033, 17.808], [2.851, 5.774, 16.269], [5.012, 9.72, 21.282], [0.75, 0.967, 24.541], [9.295, 1.18, 19.797], [7.245, 9.807, 16.426], [5.716, 8.458, 12.784], [2.613, 2.897, 21.733], [1.789, 2.714, 23.692], [0.749, 7.961, 24.539], [3.074, 8.055, 19.999], [1.437, 9.878, 20.106], [3.108, 0.861, 20.034], [7.358, 9.334, 20.15], [4.998, 2.675, 21.29], [2.105, 2.241, 17.685], [3.492, 8.503, 18.243], [0.697, 10.372, 16.858], [9.141, 4.038, 17.443], [8.534, 8.299, 16.289], [4.05, 4.561, 19.811], [7.562, 0.82, 18.467], [6.879, 2.33, 16.634], [0.436, 3.384, 17.847], [9.838, 2.157, 13.581], [4.413, 3.383, 14.184], [9.701, 9.789, 15.997], [5.417, 8.065, 14.556], [2.307, 7.016, 17.837], [7.968, 7.965, 18.046], [4.034, 6.998, 15.029], [4.207, 2.31, 12.634], [0.698, 1.118, 14.129], [6.398, 2.529, 18.416], [2.235, 10.414, 15.593], [0.923, 4.828, 16.541], [7.893, 2.564, 10.849], [4.598, 2.273, 18.275]]}, "run_times": ["melt and quench of 2 cells with the learned potential PET-MAD, 64 runs (167 atoms): 2,090 to 6,713 s each on 4 vCPUs (AMD EPYC, Intel Xeon).", "r²SCAN relaxation, 127 runs (167 atoms): 114 to 1,337 s each on 16 vCPUs (AMD EPYC, Intel Xeon).", "HSE06 single point, 4 runs (167 atoms): 432 to 1,443 s each on 16 vCPUs (AMD EPYC, Intel Xeon)."]}